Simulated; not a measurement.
{"formula": "Y7Ni2Se2", "space_group": "Imm2", "property": "magnetic ordering temperature, exchange couplings and magnons", "method": {"name": "r²SCAN linear response, with a classical Monte Carlo", "program": "The DFT code and UppASD 6.0.2"}, "notes": ["The spins are turned slightly, with all the electrons free to relax, and the energy is mapped on E = −Σ J e·e over pairs of unit vectors, so a positive J favours parallel spins.", "The response is on a k-mesh of 480 points, with 122 empty bands and a smearing of 0.1 eV.", "The model leaves out anisotropy, which can hold a collinear order against a small gain.", "The Curie–Weiss temperature is much rougher than an ordering temperature, and can have the wrong sign where couplings compete.", "A coupling's neighbours are the number of such pairs that an atom of its first site has, on average.", "An element's sites are numbered as they come in the structure."], "caution": "Some of these results are doubtful; see the notes after them.", "values": {"curie_temperature_K": null, "mean_field_temperature_K": null, "curie_weiss_temperature_K": 45, "model_keeps_the_order": false, "magnon_bandwidth_meV": null, "mean_spins_with_what_they_induce_μB": {"Y1": 0.21, "Y2": 0.25, "Y3": 0.2, "Ni": 0.05}, "chief_couplings": [{"pair": "Y3–Ni", "distance_Å": 2.77, "neighbours": 2, "J_meV": -0.24}, {"pair": "Y3–Ni", "distance_Å": 3.08, "neighbours": 1, "J_meV": 0.11}, {"pair": "Y2–Ni", "distance_Å": 2.8, "neighbours": 2, "J_meV": -0.32}, {"pair": "Y2–Y3", "distance_Å": 3.45, "neighbours": 1, "J_meV": 0.29}, {"pair": "Y2–Y3", "distance_Å": 3.53, "neighbours": 2, "J_meV": 2.32}, {"pair": "Y1–Y3", "distance_Å": 3.56, "neighbours": 4, "J_meV": 1.35}, {"pair": "Y2–Y2", "distance_Å": 3.74, "neighbours": 1, "J_meV": 0.85}, {"pair": "Y2–Y2", "distance_Å": 3.8, "neighbours": 2, "J_meV": 0.78}, {"pair": "Y3–Y3", "distance_Å": 3.8, "neighbours": 2, "J_meV": 0.79}, {"pair": "Y1–Y2", "distance_Å": 4.25, "neighbours": 2, "J_meV": 1.8}]}, "structure": {"cell": {"a": 3.803, "b": 15.174, "c": 9.437}, "sites": [["Y", "2a", 0, 0, 0], ["Y", "4d", 0, 0.1231, 0.4051], ["Y", "4d", 0, 0.313, 0.6065], ["Y", "4d", 0, 0.3622, 0.2558], ["Ni", "4d", 0, 0.2412, 0.9117], ["Se", "2a", 0, 0, 0.6533], ["Se", "2b", 0, 0.5, 0.7508]], "relaxed_in": "r²SCAN", "starting_structure": "a calculated one from the Open Quantum Materials Database"}, "ground_state": {"method": "r²SCAN", "program": "dft", "energy_above_hull_meV_per_atom": 29, "magnetic_order": "ferromagnetic", "kind_of_order_is_decided_in_this_method": false}, "notes_on_the_results": {"notes": ["No d or f shell in it has a moment of over 0.25 μB, so the model takes the atoms with the largest moments for its spins. Such moments needn't act as rigid spins, so its temperatures may be far off.", "In this calculation it is a metal.", "All of one atom's couplings add up to: Y1 +10.9, Y2 +13.1, Y3 +11.8, Ni +1.24 meV. The model fades them out between 7 and 14 Å, and each sum is of the faded ones, though the chief couplings are given whole. Couplings that aren't listed change these sums markedly.", "Cooled in UppASD, the model ends in a spiral or canted state, 0.02 meV per spin below this order. That gain is 0.4% of the cooled state's energy. In that state the Y1–Y2 pairs at 6.09 Å that are parallel in this order have a mean cosine of +0.18, and the Y2–Y3 pairs at 8.79 Å that are parallel in this order have a mean cosine of −0.42.", "In a classical Monte Carlo (UppASD) the cooled state orders at 19 K, against 47 K in mean field. Since that state isn't the collinear order that was calculated, neither of its temperatures is given as a value. Couplings from small turns may not hold so far from the calculated order, so they suggest only that turning some spins would lower it. Moments this small change their size as they turn, which the model leaves out, so the temperatures may be wrong by a factor of two or more.", "The remaining notes are on the crystal's structure and ground state.", "The magnetic order is undecided, since the lowest states are too close to rank with confidence. DFT often gives a metal weak moments that the real one lacks, so this one's may not be real."]}, "run_times": {"this_property": ["r²SCAN single point (11 atoms, 81 k-points, spin-polarised, light settings): 37 s on 4 vCPUs (AMD EPYC).", "r²SCAN single point with exchange couplings (11 atoms, 480 k-points, spin-polarised): 2.5 h on 16 vCPUs (AMD EPYC).", "UppASD, classical Heisenberg Monte Carlo temperature scan with the model's ground state (7 spins and 1,022 couplings per cell, supercells of some thousands of spins): 27 s on 16 vCPUs (AMD EPYC).", "Together these used 41 vCPU-hours."]}}